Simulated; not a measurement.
{"formula": "CrMnCoSi", "space_group": "F-43m", "property": "magnetic ground state among collinear orders", "method": {"name": "r²SCAN", "program": "dft", "known_error": "On metals of V to Ni other than oxides and halides in our tests, it told rightly whether a magnet has a net moment or is an antiferromagnet in 82 of 96, made strong magnets' net moments 14% too large on average, and gave moments to 13 of 22 that have no magnetic order. Its competing phases and elements may have used any of our builds. Put on one zero, their energies agreed within 0.13 meV per atom in nine of ten, but about one magnetic run in fifty ended in another state."}, "notes": ["The moments are spins alone, and a site's is that within a sphere whose radius is about 0.4 of its atom's shortest bond.", "The polarisation is averaged over about 0.1 eV.", "r²SCAN puts the magnetic metals Cr, Fe and Co too low in energy beside many of their compounds, so one that has been made can seem unstable, most of all where that element is among its competing phases.", "r²SCAN can give a metal moments that are too large, or that the real one lacks, and can choose the wrong order."], "caution": "Some of these results are doubtful; see the notes after them.", "values": {"magnetic_order": "ferrimagnetic", "kind_of_order_is_decided_in_this_method": true, "net_moment_μB_per_formula_unit": 2.0, "magnetisation_T": 0.5, "site_moments_μB": {"Cr": -2.2, "Mn": 3.22, "Co": 1.19}, "spin_polarisation_at_fermi_level_percent": 100, "whole_band_gap_of_the_insulating_spin_eV": 1.28, "list_of_orders": [{"order": "the ground state's order (spins opposed in all of the Cr–Mn pairs at 2.48 Å and none of the Mn–Mn pairs at 4.05 Å)", "energy_meV_per_magnetic_atom": 0}, {"order": "spins opposed in 3/4 of the Cr–Mn pairs at 2.48 Å and half of the Mn–Mn pairs at 4.05 Å", "energy_meV_per_magnetic_atom": 169}, {"order": "spins opposed in 2/3 of the Mn–Mn pairs at 4.05 Å (no moment on Cr and no moment on Co)", "energy_meV_per_magnetic_atom": 256}]}, "structure": {"cell": {"a": 5.721}, "sites": [["Cr", "4a", 0, 0, 0], ["Mn", "4c", 0.25, 0.25, 0.25], ["Co", "4b", 0.5, 0.5, 0.5], ["Si", "4d", 0.75, 0.75, 0.75]], "relaxed_in": "r²SCAN", "starting_structure": "a calculated one from the Open Quantum Materials Database"}, "ground_state": {"method": "r²SCAN", "program": "dft", "energy_above_hull_meV_per_atom": 13}, "notes_on_the_results": {"notes": ["By their coarse meshes of k-points, the list's energies can be several meV off.", "Spins are opposed in all of the Cr–Mn pairs at 2.48 Å and in all of the Co–Cr pairs at 2.86 Å.", "This is the lowest state found from ten collinear starts. The list's distances and energies, per Cr or Mn or Co atom, are from rougher runs with fewer k-points, on the structure relaxed from parallel spins. Some spins of a parallel start turned over by themselves, so there is no relaxed parallel state to compare with.", "It is a half-metal, with its gap in the minority spin."]}}